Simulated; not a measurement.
{"formula": "SrTiGeO5", "space_group": "P2_1/c", "property": "spin–orbit splittings at the band edges", "method": {"name": "r²SCAN with spin–orbit coupling", "program": "dft", "known_error": "In our tests on 11 semiconductors with no atom heavier than tellurium, r²SCAN's split-off energies were typically 5% under the measured ones (in Carrier and Wei, arXiv:cond-mat/0403409), while its gaps are usually too narrow, and its spin splittings have had only one test against measurement (Sakano et al., arXiv:1205.3005)."}, "notes": ["The bands, and so the gap, were made self-consistent with spin–orbit coupling, with no atom moved.", "The crystal has an inversion, which with time reversal keeps every level twofold, so no band's spins are split.", "Coordinates of k are in the reciprocal axes of the conventional cell.", "The remaining notes are on the crystal's structure and ground state.", "In a wide-gap oxide of Ti, V, Nb, Ta, Mo or W, the gap in r²SCAN is typically 0 to 15% below the measured edge of absorption, by our tests."], "values": {"r²SCAN_gap_without_the_coupling_eV": 3.37, "r²SCAN_gap_with_the_coupling_eV": 3.37, "valence_top_at": "near k = (0.38, 0, −0.26)", "conduction_bottom_at": "Γ", "valence_spin_splitting_meV": 0, "valence_spin_splitting_coefficient_α_eV_Å": 0, "conduction_spin_splitting_meV": 0, "conduction_spin_splitting_coefficient_α_eV_Å": 0}, "structure": {"cell": {"a": 6.801, "b": 9.08, "c": 7.228, "beta": 113.48}, "sites": [["Sr", "4e", 0.2528, 0.0792, 0.2453], ["Ti", "4e", 0.2491, 0.7477, 0.988], ["Ge", "4e", 0.2489, 0.0635, 0.7482], ["O", "4e", 0.0546, 0.1842, 0.5843], ["O", "4e", 0.15, 0.5457, 0.393], ["O", "4e", 0.2515, 0.6911, 0.7504], ["O", "4e", 0.3461, 0.5439, 0.1008], ["O", "4e", 0.4438, 0.1819, 0.9162]], "relaxed_in": "r²SCAN", "starting_structure": "a calculated one from the Materials Project"}, "ground_state": {"method": "r²SCAN", "program": "dft", "energy_above_hull_meV_per_atom": 0, "magnetic_order": "none"}, "notes_on_the_results": {"notes": ["Without the coupling, neither edge is a threefold level that lies clear of the other bands, so no split-off energy is given."]}, "run_times": {"this_property": ["r²SCAN+SOC single point with band energies (32 atoms, 24 k-points, with a search for the band edges over many further k-points): 22 min on 16 vCPUs (AMD EPYC)."]}}